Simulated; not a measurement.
{"formula": "Na3LiU3S8", "space_group": "R-3m", "property": "effective masses", "method": {"name": "r²SCAN without spin–orbit coupling or phonons, as the bare bands' conductivity masses, averaged over each edge's carriers at 300 K", "program": "The DFT code and BoltzTraP2 26.3.1"}, "notes": ["A carrier's mass is the harmonic mean over directions.", "The distance to the next band is the least at one k-point, among the states within 0.1 eV of the edge.", "A density-of-states mass is that of one band with both spins which would hold as many carriers.", "Spin–orbit coupling splits a degenerate valence top, and can make the holes' density-of-states mass lighter.", "The moments are held in their order, which a real crystal may have lost at 300 K. Another order, even of nearly the same energy, can halve or double a heavy mass.", "Values are capped at 50 mₑ. A heavier mass is only rough, and the interpolation's noise can make it far too light.", "In reality an actinide's 5f bands are much changed by spin–orbit coupling and by correlation, which are left out, so the figures for any edge that is made of them are only a rough guide.", "Coordinates of k are in the reciprocal axes of the conventional cell.", "The remaining notes are on the crystal's structure and ground state.", "A partly filled 5f shell has several states in r²SCAN, and a calculation can end in one that is up to 0.1 eV per atom above the lowest, with another gap and another ranking of the magnetic orders.", "The ground state's moments on uranium are the spins alone, without the orbital moments that spin–orbit coupling brings. The real moments on uranium, and their order, may be quite different, or they may vanish.", "r²SCAN puts the filled 5f levels of uranium too high and the empty ones too low, so the real gap may be much wider than r²SCAN's.", "With spin–orbit coupling a gap in r²SCAN is usually too narrow, so it needn't be nearer the real one than the gap without.", "r²SCAN can choose the wrong magnetic order, or give one to a crystal that really has none."], "caution": "Some of these results are doubtful; see the notes after them.", "values": {"electron_mass_mₑ": 5.3, "electron_masses_by_direction_mₑ": {"in the ab plane": 3.6, "along c": "over 50"}, "electron_density_of_states_mass_mₑ": 7.9, "effective_density_of_conduction_states_at_300_K_per_cm3": 5.6e+20, "conduction_bottom_at": "near k = (0.31, 0.31, 0)", "distance_to_the_next_conduction_band_of_its_spin_eV": 0.0, "distance_to_the_conduction_bottom_of_the_other_spin_eV": 0.86, "hole_mass_mₑ": 5.8, "hole_masses_by_direction_mₑ": {"in the ab plane": 4.0, "along c": "over 50"}, "hole_density_of_states_mass_mₑ": 6.9, "effective_density_of_valence_states_at_300_K_per_cm3": 4.6e+20, "valence_top_at": "zone-boundary point k = (0, 0, 1.5)", "distance_to_the_next_valence_band_of_its_spin_eV": 0.0, "distance_to_the_valence_top_of_the_other_spin_eV": 1.27}, "structure": {"cell": {"a": 7.963, "c": 19.679}, "sites": [["Na", "9d", 0.5, 0, 0.5], ["Li", "3a", 0, 0, 0], ["U", "9e", 0.5, 0, 0], ["S", "6c", 0, 0, 0.2549], ["S", "18h", 0.1624, 0.8376, 0.5939]], "relaxed_in": "r²SCAN", "starting_structure": "a calculated one from the Alexandria database"}, "ground_state": {"method": "r²SCAN", "program": "dft", "energy_above_hull_meV_per_atom": 44, "magnetic_order": "ferromagnetic", "kind_of_order_is_decided_in_this_method": false}, "notes_on_the_results": {"notes": ["Electrons, whose edge lies at a point near k = (0.31, 0.31, 0): 3.62 mₑ in the ab plane and 84 along c, with a harmonic mean of 5.31. Their density-of-states mass, that of one band with both spins which would hold as many carriers as all their valleys do, is 7.91 mₑ. At the edge's own wavevector, the next band of its spin lies 0.13 eV higher. Among the states within 0.1 eV of the edge, that vertical distance falls to zero. The other spin's edge lies about 0.86 eV higher.", "Holes, whose edge lies at the zone-boundary point k = (0, 0, 1.5): 4.01 mₑ in the ab plane and 73 along c, with a harmonic mean of 5.85. Their density-of-states mass, that of one band with both spins which would hold as many carriers as all their valleys do, is 6.93 mₑ. Two bands of one spin meet at the edge, to within 5 meV. The other spin's edge lies about 1.27 eV lower.", "HSE06 puts the conduction bottom near k = (0.33, 0, 0.33), so the electrons' masses may differ from these.", "The gap of these bands, 0.53 eV, is well under HSE06's, 2.28, so their edges may be other states than the real ones, or have other shapes.", "The remaining notes are on the crystal's structure and ground state.", "The magnetic order is undecided, since the lowest states are too close to rank with confidence."], "on_the_method": {"known_error": "We have no test on magnets or on bands as narrow as its electrons' and holes', whose masses depend strongly on the functional, and whose real carriers often hop as small polarons."}}, "run_times": {"this_property": ["r²SCAN single point with band energies, 6 runs (15 atoms, 128 k-points, spin-polarised): from 11 s (bands at 1 k-point) to 57 s (bands at 320 k-points) on 16 vCPUs (Intel Xeon), summing to 3.2 min.", "BoltzTraP2, band interpolation and Boltzmann transport (15 atoms, 11 bands, 302 irreducible k-points): 8 s on 4 vCPUs (AMD EPYC).", "Together these used 52 vCPU-minutes."]}}